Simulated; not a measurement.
{"formula": "TbRh2Ge2", "space_group": "I4/mmm", "property": "electric field gradients and quadrupole couplings", "method": {"name": "r²SCAN", "program": "our DFT code", "known_error": "In our tests on 74 crystals, 83 quadrupole couplings of various elements lay typically 10% from the measured ones, and within 25% four times in five, though small ones can be far off."}, "notes": ["The gradients are for atoms at rest. Vzz is the tensor's principal value of largest size. A coupling is the size of eQVzz/h, for the isotope's tabulated quadrupole moment Q (Stone, IAEA, INDC(NDS)-0833, 2021).", "In our tests on five metals of lanthanides with 4f in the core, each relaxed in both codes, our DFT code's and VASP's gradients at atoms other than the lanthanide and Pt differed by up to a quarter, and small ones and their asymmetries by more.", "Any hyperfine field from the 4f moments of Tb is left out.", "The remaining notes are on the crystal's structure and ground state.", "Tb is calculated as trivalent, with its 4f electrons held in the core, so their moment and levels are left out. Its PAW file is pslibrary's, regenerated with an added f projector that was set by agreement with VASP."], "caution": "Some of these results are doubtful; see the notes after them.", "structure": {"cell": {"a": 4.109, "c": 10.305}, "sites": [["Tb", "2a", 0, 0, 0], ["Rh", "4d", 0, 0.5, 0.25], ["Ge", "4e", 0, 0, 0.3779]], "relaxed_in": "r²SCAN", "starting_structure": "a measured one from the Crystallography Open Database"}, "values": {"sites": {"Tb": {"Vzz_1e21_V_per_m2": null}, "Rh": {"Vzz_1e21_V_per_m2": -1.91, "asymmetry": 0.0}, "Ge": {"Vzz_1e21_V_per_m2": 3.91, "asymmetry": 0.0, "Vzz_axis": "along c (towards a neighbouring Ge)", "isotope": "73Ge", "quadrupole_coupling_size_MHz": 18.5, "highest_NQR_line_MHz": 3.09}}}, "ground_state": {"method": "r²SCAN", "program": "our DFT code", "energy_above_hull_meV_per_atom": 0, "magnetic_order_without_4f_moments": "none"}, "notes_on_the_results": {"notes": ["In 10²¹ V/m², Vzz comes out as −6.97 (asymmetry 0.00) at Tb. That isn't given as a value, since the 4f electrons are frozen as a round shell, which leaves out their own gradient.", "By Löwdin's projections, Ge's p orbital along the axis of Vzz holds 0.91 electrons, and the two across it 1.02 each on average. These counts move charge from anions to cations, so they compare only between sites with like neighbours, and to about 0.03 electron. In our tests an imbalance of under 0.2 electron followed the gradient poorly.", "At Rh, a coarser mesh of k-points may change the gradient by up to a quarter, or by 0.04 × 10²¹ V/m² where it is small.", "The remaining notes are on the crystal's structure and ground state.", "Learned potentials relaxed some other structures of this formula and put them higher, and DFT didn't calculate them, so one may still be lower."]}, "run_times": {"this_property": ["Our DFT code, r²SCAN single point with electric field gradients, 2 runs (5 atoms): 19 s (2,048 k-points) and 33 s (4,608 k-points) on 4 vCPUs (AMD EPYC).", "Our DFT code, r²SCAN single point (5 atoms, 972 k-points): 10 s on 4 vCPUs (AMD EPYC).", "Together these used 4.1 vCPU-minutes."]}}